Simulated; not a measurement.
{"formula": "Sc2FeIr9", "space_group": "P4/mmm", "property": "magnetocrystalline anisotropy and orbital moments", "method": {"name": "r²SCAN with spin–orbit coupling, in the projected form, by second variation, summed by tetrahedra", "program": "dft", "known_error": "On 20 ferromagnetic metals in our tests, given their measured structures and orders, it had the measured easy direction for 16 and the anisotropy constant within a factor of two for 10, but another order can reverse its sign. r²SCAN has no unique form for spins that can tilt. On 60 random magnets with small cells, in the DFT code but with smearing, older PAW data and coarser k-meshes, the spin–orbit part in its multicollinear form, which we trust less, differed from the projected form's by a median of 21%, and had the other sign for 6. In the projected form, second variation came within 10% of self-consistent runs for 56 of the 58 of those that had both."}, "notes": ["In the calculated order, spins are opposed in half of the Fe–Fe pairs at 3.88 Å and in all at 5.48 Å. The real crystal's pattern can be another.", "With so heavy an element, second variation can be a third off a self-consistent result.", "The anisotropy is for 0 K, and includes the dipolar energy. We haven't tested the orbital moments against measurements.", "An element's sites are numbered as they come in the structure.", "The remaining notes are on the crystal's structure and ground state.", "r²SCAN puts the magnetic metals Cr, Fe and Co too low in energy beside many of their compounds, so one that has been made can seem unstable, most of all where that element is among its competing phases.", "r²SCAN can give a metal moments that are too large, or that the real one lacks, and can choose the wrong order."], "values": {"anisotropy_constant_MJ_per_m3": 2.1, "anisotropy_energy_meV_per_magnetic_atom": 2.3, "easy_axis": "c", "hard_axis": "b", "direction_is_clear_of_the_k_point_error": true, "orbital_moments_μB": {"spins along c": {"Fe": 0.06, "Ir4": -0.003}, "spins along a": {"Fe": 0.053, "Ir4": -0.013}}}, "structure": {"cell": {"a": 3.876, "c": 11.685}, "sites": [["Sc", "2g", 0, 0, 0.3314], ["Fe", "1a", 0, 0, 0], ["Ir", "1c", 0.5, 0.5, 0], ["Ir", "2e", 0, 0.5, 0.5], ["Ir", "2h", 0.5, 0.5, 0.3309], ["Ir", "4i", 0, 0.5, 0.1577]], "relaxed_in": "r²SCAN", "starting_structure": "a calculated one from the Alexandria database"}, "ground_state": {"method": "r²SCAN", "program": "dft", "energy_above_hull_meV_per_atom": 27, "magnetic_order": "antiferromagnetic"}, "notes_on_the_results": {"notes": ["Spin–orbit coupling is added to the collinear state by second variation. In r²SCAN the spin moments within atomic spheres are Fe ±3.23; Ir4 ±0.07 and 0.00 μB.", "The easiest direction is c. Spins along a cost 2.30 meV per magnetic atom more, and along b, the hardest, 3.20. The barrier between the first two is K = 2.10 MJ/m³, to within about 0.20 from the k-points and how they are summed. The order has less symmetry than the crystal, and this is for the domain whose spins are reversed by the shortest step along b and kept by that along a.", "In meV per magnetic atom, the energy along a less that along c is made of +1.89 from spin–orbit coupling in second variation with smearing, +0.43 from removing the smearing and −0.02 from the dipolar fields between the atoms (without a sample's shape). Half the change in each element's spin–orbit energy is Sc −0.01, Fe +0.29, Ir +0.34. That splits what two elements cause together equally between them, and would add up to the first part if second order were exact. Here the shares add up to +0.62, which is far from it, so they are at best a rough guide to which element causes the anisotropy.", "Orbital moments are means over a site's atoms, projected on orthogonalised (Löwdin) atomic orbitals, in second variation, and positive where parallel to the atom's spin.", "The dipolar part is summed over the spin density of the run without spin–orbit coupling. It leaves out each atom's field on itself, taking an atom to be all the points that lie nearest to it.", "In its projected form, r²SCAN sees the spin density only along the direction that is being tested, so a tilt of the spins away from that direction has no exchange field.", "The finest k-mesh has 4,050 points. The directions' energies are summed on it by tetrahedra, which have no smearing but converge more slowly with the k-mesh. The density, the spin and orbital moments and the elements' shares have a Gaussian smearing of 0.1 eV. The PAW data and the cutoff, of 627 eV, are the defaults of the DFT code."]}, "run_times": {"this_property": ["r²SCAN single point (24 atoms, 150 k-points, spin-polarised): 82 s on 16 vCPUs (Intel Xeon).", "NumPy and SciPy, dipolar sum over the spin density: 19 s on 16 vCPUs (Intel Xeon).", "r²SCAN single point with force-theorem magnetic anisotropy, continued from the converged state, 2 runs (24 atoms, 150 k-points, spin-polarised): 15 min (1,200-point k-mesh for the non-self-consistent bands) and 40 min (4,050-point k-mesh for the non-self-consistent bands) on 16 vCPUs (Intel Xeon).", "Together these used 15 vCPU-hours."]}}